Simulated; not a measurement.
{"formula": "CsIrO3", "space_group": "P6_3/mmc", "property": "band gap", "method": {"name": "HSE06, without phonons or spin–orbit coupling, but for the values that name the coupling", "program": "dft", "known_error": "In our tests HSE06 closed several narrow gaps, of up to 0.3 eV, and an optical one of 0.75 eV. A zero can also be false where the real crystal has a lower symmetry."}, "notes": ["The calculation keeps the crystal's symmetry, so it could miss a gap that needs orbitals or charges to order, or atoms to pair."], "structure": {"cell": {"a": 6.4, "c": 5.121}, "sites": [["Cs", "2c", "1/3", "2/3", 0.25], ["Ir", "2a", 0, 0, 0], ["O", "6h", 0.8645, 0.729, 0.25]], "relaxed_in": "r²SCAN", "starting_structure": "a calculated one from the Alexandria database"}, "values": {"band_gap_eV": 0.0, "band_gap_with_spin_orbit_eV": 0.0}, "ground_state": {"method": "r²SCAN", "program": "dft", "energy_above_hull_meV_per_atom": 0, "band_gap_eV": 0.0, "band_gap_with_spin_orbit_eV": 0.0, "magnetic_order": "none"}, "notes_on_the_results": {"notes": ["When HSE06 is made self-consistent with spin–orbit coupling, there is still no gap."]}, "run_times": {"this_property": ["HSE06 single point with band energies (10 atoms, 150 k-points, bands at 7 k-points): 32 s on 16 vCPUs (Intel Xeon).", "HSE06 single point (10 atoms, 150 k-points): 33 s on 16 vCPUs (Intel Xeon).", "r²SCAN+SOC single point with band energies (10 atoms, 189 k-points, with a search for the band edges over many further k-points): 19 s on 16 vCPUs (Intel Xeon).", "HSE06+SOC single point with band energies, 3 runs (10 atoms, 150 k-points): from 4.0 min (bands at 2 k-points) to 5.1 min (bands at 12 k-points) on 32 vCPUs (Intel Xeon), summing to 14 min.", "Together these used 7.7 vCPU-hours."]}}